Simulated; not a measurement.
{"formula": "Gd3CuGeS7", "space_group": "P6_3", "property": "Mössbauer parameters", "of": {"nucleus": "155Gd"}, "method": {"name": "r²SCAN", "program": "dft", "known_error": "In our tests its isomer shifts missed 17 measured ones by 0.02 mm/s on average, of a range of 0.7."}, "notes": ["The parameters are for atoms at rest. Velocities are for the γ ray of 86.5 keV. The coupling is eQVzz, for the ground level's tabulated quadrupole moment Q of +1270 mb (Stone, IAEA, INDC(NDS)-0833, 2021).", "The isomer shift is against a source in SmPd₃, from the density at the nucleus by a straight line that is fitted to the measured shifts of 17 sites. Thirteen of those sites are in closely related silicides, and none is in an oxide. In our tests on three metals, Vzz was 0.4 to 1.6 times the measured one.", "Spin–orbit coupling is left out, which can move the gradients at and beside Gd. In our tests it moved some heavy elements' by next to nothing, and Bi's in Bi₂Se₃ by over half.", "The gradients are those of the magnetic state, whose order, uneven filling of the orbitals or slight distortion can give a site a gradient or an asymmetry that the structure's symmetry forbids.", "Where the asymmetry is near 1, the signs and Vzz's axis say little.", "The remaining notes are on the crystal's structure and ground state.", "The gap in r²SCAN is typically 20 to 30% too narrow, by our tests.", "r²SCAN can choose the wrong magnetic order, or give one to a crystal that really has none."], "caution": "The crystal's structure or ground state is in some doubt; see the notes after the results.", "values": {"sites": {"Gd": {"isomer_shift_mm_per_s": 0.61, "quadrupole_coupling_mm_per_s": -4.66, "Vzz_1e21_V_per_m2": -10.6, "asymmetry": 0.86, "Vzz_axis": "at 45° to its shortest bond (to S)"}}}, "structure": {"cell": {"a": 9.96, "c": 5.824}, "sites": [["Gd", "6c", 0.1315, 0.3573, 0], ["Cu", "2a", 0, 0, 0.0496], ["Ge", "2b", "1/3", "2/3", 0.417], ["S", "2b", "1/3", "2/3", 0.7921], ["S", "6c", 0.0961, 0.2555, 0.533], ["S", "6c", 0.1008, 0.58, 0.2601]], "relaxed_in": "r²SCAN", "starting_structure": "a calculated one from the Materials Project"}, "ground_state": {"method": "r²SCAN", "program": "dft", "energy_above_hull_meV_per_atom": 0, "magnetic_order": "ferrimagnetic", "kind_of_order_is_decided_in_this_method": false}, "notes_on_the_results": {"notes": ["No hyperfine field is given, since in our tests at Eu and Gd its contact part was 3 to 8 times the whole measured field.", "The remaining notes are on the crystal's structure and ground state.", "The magnetic order is undecided, since the lowest states are too close to rank with confidence."]}, "run_times": {"this_property": ["r²SCAN single point with electric field gradients (24 atoms, 128 k-points, spin-polarised): 5.5 min on 16 vCPUs (AMD EPYC)."]}}